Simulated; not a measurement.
{"formula": "Nb6MnRh", "space_group": "I4/mmm", "property": "Bader charges", "method": {"name": "r²SCAN, with Bader's analysis of the density", "program": "our DFT code", "known_error": "In our tests on over 100 crystals, our DFT code's and VASP's mean charges of an element differed by 0.01 e in the median, and by about 0.3 e at most, in perchlorates, where our DFT code's match a calculation with all the electrons."}, "notes": ["Sites are numbered by element in the order of the structure's list, and are given only where an element's atoms differ by 0.05 e or more.", "A Bader charge is not an oxidation state: in a salt it's usually smaller, and in an alloy it also counts how the atoms share the space.", "Our own script averages the atoms' charges, and gives any maximum of the density on a bond between two like atoms of a non-metal or metalloid to those atoms.", "Electrons between the atoms, as in an electride, count as an atom's unless the density has a maximum there.", "The remaining notes are on the crystal's structure and ground state.", "r²SCAN can give a metal moments that are too large, or that the real one lacks, and can choose the wrong order."], "values": {"mean_charges_e": {"Nb": 0.29, "Mn": -0.26, "Rh": -1.46}, "charges_of_unlike_sites_e": {"Nb1": 0.03, "Nb2": 0.42}, "mean_basin_volumes_Å3": {"Nb": 16.6, "Mn": 14.9, "Rh": 20.7}}, "structure": {"cell": {"a": 4.604, "c": 12.757}, "sites": [["Nb", "4e", 0, 0, 0.2461], ["Nb", "8g", 0, 0.5, 0.1238], ["Mn", "2a", 0, 0, 0], ["Rh", "2b", 0, 0, 0.5]], "relaxed_in": "r²SCAN", "starting_structure": "a calculated one from the Alexandria database"}, "ground_state": {"method": "r²SCAN", "program": "our DFT code", "energy_above_hull_meV_per_atom": 73, "magnetic_order": "antiferromagnetic"}, "run_times": {"this_property": ["Our DFT code, r²SCAN single point with Bader charges (16 atoms, 324 k-points, spin-polarised): 28 s on 16 vCPUs (Intel Xeon)."]}}